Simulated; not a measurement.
{"formula": "La2Pd2Ga", "space_group": "C2/m", "property": "orbital make-up of the electronic states", "method": {"name": "r²SCAN, with Löwdin's projections of the states", "program": "our DFT code", "known_error": "In our tests on 61 crystals, our DFT code and VASP agreed within 0.05 eV on a centre and 1 point on a share nine times in ten, but another choice of orbitals often changes a share by 10 to 60% of itself, and typically moves a centre by 0.1 eV, or by 0.3 for an early metal's d and 0.7 for a metal's p."}, "notes": ["Our DFT code projects the states on free atoms' orbitals, made orthogonal by Löwdin's method, and our own script averages over energy, so counts and shares are approximate.", "A shell's centre is the mean energy of the middle 80% of its filled states, over all its element's atoms, and its marks are the means around their 10% and 90% points. Its count includes its share of the bonds, so a formally empty shell has one too.", "Energies are from the Fermi level, and states are counted down to −12 eV, or −17 for La 5d, Ga 4s and Ga 4p. A shell may have gaps between its marks, so its centre is a mean and needn't be a level. Weight in a distant band can pull a mark far out, and the centre too.", "Densities of states are of both spins, and are converged to about 5%, except beside narrow peaks and in dips. Those at the Fermi level are averaged over about 0.1 eV, so beside a steep edge they take in its tail.", "The rest of the states lies in shells that aren't named, such as most elements' outer s, or in no orbital, as between the atoms. Most metals' empty p shells aren't projected on, so their neighbours' counts and shares take in part of that weight.", "The d shell of La is wide enough to take in part of the neighbours' states, so its weight in the filled states and at the Fermi level can be too high.", "The f shell of La is empty in the free atom, so its count is mixed in from other states, and its weight in the filled states and at the Fermi level depends much on the projection."], "structure": {"cell": {"a": 11.423, "b": 4.374, "c": 10.856, "beta": 119.27}, "sites": [["La", "4i", 0.0073, 0, 0.3353], ["La", "4i", 0.1856, 0, 0.1143], ["Pd", "4i", 0.3542, 0, 0.4357], ["Pd", "4i", 0.4784, 0, 0.12], ["Ga", "4i", 0.2769, 0, 0.6405]], "relaxed_in": "r²SCAN", "starting_structure": "a calculated one from the Alexandria database"}, "values": {"filled_shells": {"La 5d": {"electrons_per_atom": 2.1, "centre_eV": -2.06, "lower_mark_eV": -4.8, "upper_mark_eV": -0.2}, "La 4f": {"electrons_per_atom": 0.2, "centre_eV": -1.9, "lower_mark_eV": -3.9, "upper_mark_eV": -0.2}, "Pd 4d": {"electrons_per_atom": 9.2, "centre_eV": -3.34, "lower_mark_eV": -4.1, "upper_mark_eV": -2.4}, "Ga 4s": {"electrons_per_atom": 1.2, "centre_eV": -6.38, "lower_mark_eV": -7.6, "upper_mark_eV": -1.6}, "Ga 4p": {"electrons_per_atom": 2.0, "centre_eV": -2.39, "lower_mark_eV": -4.3, "upper_mark_eV": -0.3}}, "states_at_the_fermi_level_per_eV_per_atom": 0.78, "mean_states_per_eV_per_atom_in_ranges_from_the_fermi_level": {"−1.5 to 0 eV": 0.55, "−0.3 to 0 eV": 0.71, "0 to 0.3 eV": 0.74, "0 to 1.5 eV": 0.97}, "shares_at_the_fermi_level_percent": {"La 5d": 55, "Ga 4p": 18, "Pd 4d": 8, "La 4f": 6, "Ga 4s": 1, "the rest": 12}, "states_at_the_fermi_level_per_eV_per_atom_of_its_element": {"La 5d": 1.06, "La 4f": 0.11, "Pd 4d": 0.16, "Ga 4s": 0.048, "Ga 4p": 0.68}}, "ground_state": {"method": "r²SCAN", "program": "our DFT code", "energy_above_hull_meV_per_atom": 52, "magnetic_order": "none"}, "notes_on_the_results": {"notes": ["Within 1.5 eV of the Fermi level the density of states, per eV and atom and averaged over about 0.1 eV, is highest (1.28) at +1.05 eV. Within 1.5 eV of the Fermi level it is lowest (0.34) at −1.45 eV.", "The remaining notes are on the crystal's structure and ground state.", "Another structure of this formula, one from Alexandria in space group Immm, lies 27 meV per atom below the crystal."]}, "run_times": {"this_property": ["Our DFT code, r²SCAN single point with density of states (10 atoms, 9×9×9 k-mesh, 17×17×17 k-mesh for the density of states): 3.8 min on 16 vCPUs (Intel Xeon)."]}}